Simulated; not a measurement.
{"material": "RuGa on β-Ga₂O₃(100)", "family": "contacts to zinc oxide and gallium oxide", "design": {"semiconductor": "beta-Ga2O3", "face": "(100)", "contact": "RuGa"}, "name": "RuGa on β-Ga₂O₃(100)", "semiconductor": "beta-Ga2O3", "semiconductor_face": "(100)", "contact": "RuGa", "contact_structure": "relaxed from COD 1523920", "contact_space_group": "Pm-3m", "spin": "none, so any magnetic order is left out", "terminating_element": null, "segregated_element": null, "method": "Periodic cells of alternating semiconductor and contact, each with two interfaces and its own orientation of the contact, which takes the strain. The learned potential PET-MAD chose each cell's endings and arrangement. The DFT code then relaxed all but the semiconductor's middle in r²SCAN (PAW, 480 eV). A barrier joins r²SCAN's Fermi level to the bulk's HSE06 band edges through the electrostatic potential in that middle. It and the interface energy are means of the cell's two interfaces. The interface energy is against the bulk semiconductor and the strained contact, whose strain energy is the learned potential's, at the chemical potentials given, which are in the middle of any range that is left free, and against the pure element for any added atoms. That with no reservoir has each cell at the potentials that favour it least, of those that the two crystals allow. A relaxation has settled once its forces are under 0.12 eV/Å and the next step promises under 0.03 eV, or once they are under 0.35 eV/Å and two steps have gained under 0.03 eV.", "check_against_measurements": {"summary": "This method failed its comparison with measurements on such contacts. Against published electron barriers of 28 contacts on ZnO and β-Ga₂O₃, it was 0.57 eV off (root mean square), and 0.28 eV too low on average. The difference between two contacts was 0.75 eV off, which is worse than the 0.25 eV of predicting none, as it makes barriers vary with the metal far more than measured ones do. Compounds and interface energies are unchecked. That comparison came before the search was made to favour stoichiometric faces, and a rerun of most of its cases was still worse than predicting none. The calculated gaps of ZnO and β-Ga₂O₃ are only 2.50 and 4.19 eV, against a measured 3.35 (as quoted in Allen's thesis, University of Canterbury, 2008) and 4.88 (as quoted by Mock et al., Physical Review B 96, 245205, 2017), so hole barriers are probably too low. So these values are this method's, and aren't known to be a real contact's.", "properties": {}}, "notes": ["with one cell, the barrier is that of the arrangement found, and another search could give a different one", "every interface is clean and at 0 K; the search lets the outer 3 to 4 Å of each crystal mix, which for a reactive metal can take up most or all of the contact, as that may be only 11 Å thick", "the search is short and can miss the lowest arrangement, and the barriers have no image lowering or band bending", "the k-mesh is shifted to leave out the zone's centre, so states at a band's very edge aren't sampled; a negative barrier means that the Fermi level lies in the band, and its size is rough", "in choosing the cells, any more or less O than a stoichiometric face has was priced at whichever end of the semiconductor's range of chemical potentials favours it least"], "caution": "Some of these results are doubtful; see the notes after them.", "electron_barrier_eV": 0.01, "hole_barrier_eV": 4.17, "hse06_band_gap_eV": 4.19, "interface_energy_J_per_m2": 0.87, "interface_energy_with_no_reservoir_J_per_m2": 1.17, "values_are": "means over the cells", "cells_without_a_result": 0, "barrier_standard_error_eV": 0.27, "barrier_standard_error_is": "from the 0.27 eV by which such a contact's cells usually scatter", "chemical_potentials_against_the_elements_eV": {"Ga": -0.32, "O": -3.26, "Ru": -0.32}, "cells": [{"contact_face": "(100)", "contact_strains_percent": [1.3, -3.1], "area_angstrom2": 35.3, "formula": "Ga52O48Ru16", "electron_barrier_eV": 0.01, "hole_barrier_eV": 4.17, "interface_energy_J_per_m2": 0.87, "k_mesh": [6, 4, 1], "largest_force_eV_per_angstrom": 0.036, "relaxation_settled": true, "thickest_mixed_layer_angstrom": 0.0, "contact_atoms": 36, "contact_atoms_over_3.6_angstrom_from_the_semiconductors": 24, "structure_from_the_learned_potential": {"lattice_angstrom": [[0.0, 5.808, 0.0], [-6.077, 0.0, 0.0], [-1.523, -1.433, 37.821]], "species": ["Ga", "Ga", "Ga", "Ga", "Ru", "Ru", "Ru", "Ru", "Ga", "Ga", "Ga", "Ga", "Ga", "O", "O", "Ga", "O", "O", "Ga", "Ga", "O", "O", "O", "O", "Ga", "Ga", "Ga", "Ga", "O", "O", "O", "O", "O", "O", "O", "O", "Ga", "Ga", "Ga", "Ga", "O", "O", "O", "O", "Ga", "Ga", "Ga", "Ga", "O", "O", "O", "O", "O", "O", "O", "O", "Ga", "Ga", "Ga", "Ga", "O", "O", "O", "O", "Ga", "Ga", "Ga", "Ga", "O", "O", "O", "O", "O", "O", "O", "O", "Ga", "Ga", "Ga", "Ga", "O", "O", "O", "O", "Ga", "Ga", "O", "O", "O", "O", "Ga", "Ga", "Ga", "Ga", "Ga", "Ga", "Ru", "Ru", "Ru", "Ru", "Ga", "Ga", "Ga", "Ga", "Ru", "Ru", "Ru", "Ru", "Ga", "Ga", "Ga", "Ga", "Ru", "Ru", "Ru", "Ru"], "cartesian_positions_angstrom": [[-4.554, 4.324, -15.898], [-1.516, 4.324, -15.898], [-4.553, 1.5, -15.897], [-1.515, 1.5, -15.897], [-6.075, 0.006, -14.455], [-3.037, 0.006, -14.455], [0.001, 2.912, -14.148], [-3.038, 2.912, -14.146], [-4.557, 1.355, -13.026], [-1.518, 1.355, -13.026], [-1.519, 4.468, -13.021], [-4.558, 4.468, -13.021], [-3.038, 2.909, -10.972], [-4.555, 1.552, -11.019], [-1.516, 1.552, -11.019], [-0.0, 2.909, -10.97], [-1.517, 4.272, -11.004], [-4.556, 4.272, -11.004], [-1.515, 0.01, -9.96], [-4.554, 0.01, -9.96], [-3.039, 2.893, -9.024], [-6.077, 2.893, -9.023], [0.004, 0.051, -8.982], [-3.035, 0.051, -8.982], [-4.557, 2.904, -7.928], [-1.52, 2.904, -7.928], [-0.0, 5.73, -7.023], [-3.039, 5.73, -7.023], [-1.519, 4.516, -7.059], [-4.558, 4.515, -7.059], [-1.52, 1.336, -6.93], [-4.557, 1.336, -6.93], [-3.037, 0.147, -5.084], [0.001, 0.147, -5.084], [-3.038, 2.77, -4.931], [0.0, 2.77, -4.931], [-1.519, 1.561, -4.864], [-4.557, 1.561, -4.864], [-3.038, 4.38, -4.054], [0.0, 4.38, -4.054], [-1.519, 4.423, -3.02], [-4.557, 4.423, -3.02], [-1.519, 1.426, -2.931], [-4.557, 1.426, -2.931], [0.0, 1.469, -1.897], [-3.038, 1.469, -1.897], [-1.519, 4.288, -1.087], [-4.557, 4.288, -1.087], [0.0, 3.079, -1.02], [-3.038, 3.079, -1.02], [0.0, 5.69, -0.913], [-3.038, 5.69, -0.913], [-1.519, 4.504, 0.913], [-4.557, 4.504, 0.913], [-1.519, 1.308, 1.02], [-4.557, 1.308, 1.02], [0.0, 0.099, 1.087], [-3.038, 0.099, 1.087], [-1.519, 2.918, 1.897], [-4.557, 2.918, 1.897], [0.0, 2.961, 2.931], [-3.038, 2.961, 2.931], [0.0, 5.772, 3.02], [-3.038, 5.772, 3.02], [-4.557, 0.006, 4.054], [-1.519, 0.006, 4.054], [0.0, 2.826, 4.864], [-3.038, 2.826, 4.864], [-4.557, 1.616, 4.931], [-1.519, 1.616, 4.931], [-4.557, 4.24, 5.083], [-1.518, 4.24, 5.084], [-3.037, 3.048, 6.93], [-0.001, 3.048, 6.93], [-3.04, 5.678, 7.062], [0.0, 5.678, 7.061], [-1.52, 4.466, 7.022], [-4.558, 4.464, 7.022], [-3.038, 1.483, 7.929], [-6.076, 1.483, 7.929], [-1.519, 4.332, 8.981], [-4.557, 4.332, 8.981], [-1.519, 1.493, 9.024], [-4.557, 1.492, 9.025], [-3.038, 4.378, 9.961], [0.001, 4.378, 9.961], [-0.0, 0.116, 11.003], [-3.038, 0.116, 11.004], [-0.001, 2.834, 11.018], [-3.039, 2.834, 11.018], [-1.521, 1.48, 10.971], [-4.56, 1.48, 10.973], [-3.036, 5.728, 13.017], [0.001, 5.728, 13.017], [-0.0, 3.036, 13.022], [-3.038, 3.036, 13.022], [-4.557, 1.476, 14.142], [-1.519, 1.476, 14.144], [-4.555, 4.382, 14.454], [-1.517, 4.382, 14.455], [-6.074, 0.065, 15.895], [-3.036, 2.892, 15.895], [-3.036, 0.065, 15.895], [-6.074, 2.892, 15.895], [-4.556, 4.383, 17.417], [-1.518, 4.383, 17.417], [-4.556, 1.48, 17.385], [-1.518, 1.48, 17.385], [-6.076, 5.832, 18.91], [-3.037, 5.832, 18.91], [-6.075, 2.935, 18.91], [-3.037, 2.935, 18.91], [-4.558, 4.384, 20.405], [-1.519, 4.384, 20.405], [-4.557, 1.48, 20.432], [-1.519, 1.48, 20.432]]}, "structure_relaxed_in_r2scan": {"lattice_angstrom": [[0.0, 5.808, 0.0], [-6.077, 0.0, 0.0], [-1.518, -1.432, 37.793]], "species": ["Ga", "Ga", "Ga", "Ga", "Ru", "Ru", "Ru", "Ru", "Ga", "Ga", "Ga", "Ga", "Ga", "O", "O", "Ga", "O", "O", "Ga", "Ga", "O", "O", "O", "O", "Ga", "Ga", "Ga", "Ga", "O", "O", "O", "O", "O", "O", "O", "O", "Ga", "Ga", "Ga", "Ga", "O", "O", "O", "O", "Ga", "Ga", "Ga", "Ga", "O", "O", "O", "O", "O", "O", "O", "O", "Ga", "Ga", "Ga", "Ga", "O", "O", "O", "O", "Ga", "Ga", "Ga", "Ga", "O", "O", "O", "O", "O", "O", "O", "O", "Ga", "Ga", "Ga", "Ga", "O", "O", "O", "O", "Ga", "Ga", "O", "O", "O", "O", "Ga", "Ga", "Ga", "Ga", "Ga", "Ga", "Ru", "Ru", "Ru", "Ru", "Ga", "Ga", "Ga", "Ga", "Ru", "Ru", "Ru", "Ru", "Ga", "Ga", "Ga", "Ga", "Ru", "Ru", "Ru", "Ru"], "cartesian_positions_angstrom": [[-4.556, 4.302, -15.868], [-1.517, 4.302, -15.868], [-4.555, 1.522, -15.868], [-1.517, 1.522, -15.868], [-6.075, 0.008, -14.472], [-3.036, 0.008, -14.471], [0.002, 2.914, -14.035], [-3.036, 2.914, -14.034], [-4.556, 1.326, -12.996], [-1.517, 1.326, -12.996], [-1.517, 4.499, -12.991], [-4.556, 4.499, -12.991], [-3.037, 2.912, -11.042], [-4.556, 1.538, -10.958], [-1.517, 1.538, -10.958], [0.002, 2.912, -11.04], [-1.517, 4.289, -10.942], [-4.556, 4.289, -10.942], [-1.518, 0.013, -9.911], [-4.556, 0.013, -9.911], [-3.037, 2.898, -9.0], [-6.076, 2.898, -8.999], [0.002, 0.048, -8.918], [-3.037, 0.048, -8.918], [-4.556, 2.906, -7.941], [-1.518, 2.906, -7.94], [0.001, 5.717, -7.006], [-3.037, 5.717, -7.006], [-1.518, 4.499, -6.988], [-4.556, 4.498, -6.989], [-1.518, 1.341, -6.88], [-4.557, 1.342, -6.88], [-3.038, 0.156, -5.035], [0.0, 0.156, -5.035], [-3.038, 2.77, -4.931], [0.0, 2.77, -4.931], [-1.519, 1.561, -4.864], [-4.557, 1.561, -4.864], [-3.038, 4.38, -4.054], [0.0, 4.38, -4.054], [-1.519, 4.423, -3.02], [-4.557, 4.423, -3.02], [-1.519, 1.426, -2.931], [-4.557, 1.426, -2.931], [0.0, 1.469, -1.897], [-3.038, 1.469, -1.897], [-1.519, 4.288, -1.087], [-4.557, 4.288, -1.087], [0.0, 3.079, -1.02], [-3.038, 3.079, -1.02], [0.0, 5.69, -0.913], [-3.038, 5.69, -0.913], [-1.519, 4.504, 0.913], [-4.557, 4.504, 0.913], [-1.519, 1.308, 1.02], [-4.557, 1.308, 1.02], [0.0, 0.099, 1.087], [-3.038, 0.099, 1.087], [-1.519, 2.918, 1.897], [-4.557, 2.918, 1.897], [0.0, 2.961, 2.931], [-3.038, 2.961, 2.931], [0.0, 5.772, 3.02], [-3.038, 5.772, 3.02], [-4.557, 0.006, 4.054], [-1.519, 0.006, 4.054], [0.0, 2.826, 4.864], [-3.038, 2.826, 4.864], [-4.557, 1.616, 4.931], [-1.519, 1.616, 4.931], [-4.557, 4.231, 5.036], [-1.519, 4.231, 5.036], [-3.036, 3.047, 6.88], [0.002, 3.047, 6.88], [-3.036, 5.697, 6.989], [0.002, 5.698, 6.989], [-1.517, 4.479, 7.007], [-4.556, 4.479, 7.007], [-3.036, 1.482, 7.941], [-6.074, 1.482, 7.942], [-1.518, 4.342, 8.919], [-4.556, 4.342, 8.919], [-1.517, 1.491, 9.0], [-4.555, 1.491, 9.001], [-3.037, 4.377, 9.913], [0.002, 4.377, 9.913], [0.001, 0.101, 10.944], [-3.037, 0.101, 10.944], [0.001, 2.853, 10.961], [-3.037, 2.853, 10.961], [-1.518, 1.479, 11.042], [-4.556, 1.479, 11.043], [-3.036, 5.7, 12.995], [0.002, 5.7, 12.995], [0.002, 3.065, 13.0], [-3.036, 3.065, 13.0], [-4.555, 1.477, 14.038], [-1.517, 1.477, 14.039], [-4.555, 4.383, 14.476], [-1.517, 4.383, 14.476], [-6.074, 0.089, 15.873], [-3.036, 2.87, 15.873], [-3.036, 0.089, 15.873], [-6.074, 2.87, 15.873], [-4.555, 4.384, 17.395], [-1.517, 4.384, 17.396], [-4.555, 1.48, 17.363], [-1.516, 1.48, 17.363], [-6.074, 5.833, 18.9], [-3.036, 5.833, 18.9], [-6.074, 2.935, 18.9], [-3.036, 2.935, 18.9], [-4.555, 4.384, 20.406], [-1.517, 4.384, 20.406], [-4.554, 1.48, 20.433], [-1.516, 1.48, 20.434]]}}], "notes_on_the_results": {"notes": ["at electron barriers under 0.31 eV the Fermi level is inside r²SCAN's own conduction band, whose electrons may hold the barrier up", "the search could add or remove atoms at the chemical potentials given, as if from a reservoir, and the interface energy includes what that gained; had the two crystals been their only source, with pure elements left over, the same cells would give 1.17 J/m², or less if those elements reacted in turn", "the valence edge is the highest level on the k-mesh, without spin–orbit coupling, so the gap and the hole barrier may be a little over this method's converged values"]}, "run_times": ["structure search with the learned potential PET-MAD (116 atoms): 433 s on 16 vCPUs (Intel Xeon).", "r²SCAN relaxation (116 atoms): 99 s on 16 vCPUs (AMD EPYC).", "r²SCAN single point (116 atoms): 434 s on 16 vCPUs (AMD EPYC)."]}